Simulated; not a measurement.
{"formula": "Zr3TiO8", "space_group": "I-42m", "property": "Raman spectrum", "method": {"name": "harmonic modes at Γ, from force constants, Born charges and Raman tensors by perturbation theory in r²SCAN, with Placzek's formula for a powder's areas at 532 nm and 300 K, off resonance", "program": "The DFT code, with our own scripts for the modes, their symmetries and their areas", "known_error": "In our tests on 40 insulators, half of 110 measured Raman lines were met within 1.4%, and nine in ten within 7%; the line of largest area was the one that is measured strongest in 8 of 10 crystals (whose spectra we took from memory), and no efficiency was set against a measured one."}, "notes": ["Strongest means of largest area. Widths aren't calculated, and a narrow line may stand taller.", "Only a few kinds of bond are examined in naming a mode's motion, so it may also stretch others.", "Wavevectors q are in the reciprocal axes of the conventional cell.", "The remaining notes are on the crystal's structure and ground state.", "In a wide-gap oxide of Ti, V, Nb, Ta, Mo or W, the gap in r²SCAN is typically 0 to 15% below the measured edge of absorption, by our tests."], "caution": "Some of these results are doubtful; see the notes after them.", "values": {"lines_allowed_by_symmetry": 22, "strongest_line_cm-1": 307, "strongest_line_percent_of_area": 32, "strongest_line_efficiency_1e-9_per_cm_per_sr": 380, "total_efficiency_1e-9_per_cm_per_sr": 1200, "lines": [{"frequency_cm-1": 103, "symmetry": "E", "area_percent_of_strongest": 8, "kinetic_energy_and_motion": "O 68%, Zr 32%"}, {"frequency_cm-1": 108, "symmetry": "B1", "area_percent_of_strongest": 31, "kinetic_energy_and_motion": "Zr 79%, O 21%"}, {"frequency_cm-1": 148, "symmetry": "B2", "area_percent_of_strongest": "<1", "kinetic_energy_and_motion": "O 53%, Ti 40%"}, {"frequency_cm-1": 165, "symmetry": "E", "area_percent_of_strongest": 1, "kinetic_energy_and_motion": "Zr 54%, Ti 23%, O 23%"}, {"frequency_cm-1": 233, "symmetry": "B2", "area_percent_of_strongest": "<1", "kinetic_energy_and_motion": "Zr 52%, O 41%"}, {"frequency_cm-1": 242, "symmetry": "E", "area_percent_of_strongest": "<1", "kinetic_energy_and_motion": "Zr 74%, O 19%"}, {"frequency_cm-1": 260, "symmetry": "E", "area_percent_of_strongest": 6, "kinetic_energy_and_motion": "Zr 50%, O 30%, Ti 20%"}, {"frequency_cm-1": 287, "symmetry": "A1", "area_percent_of_strongest": 35, "kinetic_energy_and_motion": "O 100%"}, {"frequency_cm-1": 298, "symmetry": "B2", "area_percent_of_strongest": 7, "kinetic_energy_and_motion": "Zr 71%, O 25%"}, {"frequency_cm-1": 307, "symmetry": "A1", "area_percent_of_strongest": 100, "kinetic_energy_and_motion": "O 100%"}, {"frequency_cm-1": 320, "symmetry": "B1", "area_percent_of_strongest": 18, "kinetic_energy_and_motion": "O 80%, Zr 20%"}, {"frequency_cm-1": 382, "symmetry": "E", "area_percent_of_strongest": "<1", "kinetic_energy_and_motion": "O 92%"}, {"frequency_cm-1": 428, "symmetry": "E", "area_percent_of_strongest": 8, "kinetic_energy_and_motion": "O 84%"}, {"frequency_cm-1": 460, "symmetry": "B2", "area_percent_of_strongest": 4, "kinetic_energy_and_motion": "O 74%, Ti 23%"}, {"frequency_cm-1": 489, "symmetry": "E", "area_percent_of_strongest": 15, "kinetic_energy_and_motion": "O 91%"}, {"frequency_cm-1": 522, "symmetry": "E", "area_percent_of_strongest": 10, "kinetic_energy_and_motion": "O 77%, Ti 18%"}, {"frequency_cm-1": 529, "symmetry": "B2", "area_percent_of_strongest": 3, "kinetic_energy_and_motion": "O 98%"}, {"frequency_cm-1": 592, "symmetry": "B1", "area_percent_of_strongest": 2, "kinetic_energy_and_motion": "O 99%"}, {"frequency_cm-1": 647, "symmetry": "A1", "area_percent_of_strongest": "<1", "kinetic_energy_and_motion": "O 100%"}, {"frequency_cm-1": 680, "symmetry": "B2", "area_percent_of_strongest": 4, "kinetic_energy_and_motion": "O 81%, Ti 15%; stretches Ti–O"}, {"frequency_cm-1": 683, "symmetry": "E", "area_percent_of_strongest": 19, "kinetic_energy_and_motion": "O 87%; stretches Ti–O"}, {"frequency_cm-1": 747, "symmetry": "A1", "area_percent_of_strongest": 40, "kinetic_energy_and_motion": "O 100%; stretches Ti–O"}], "optical_modes_by_where_symmetry_allows_them": {"Raman": "4A1 + 3B1", "Raman and infrared": "6B2 + 9E", "neither Raman nor infrared": "2A2"}, "mean_electronic_permittivity": 5.25}, "structure": {"cell": {"a": 5.041, "c": 10.462}, "sites": [["Zr", "2a", 0, 0, 0], ["Zr", "4d", 0, 0.5, 0.25], ["Ti", "2b", 0, 0, 0.5], ["O", "8i", 0.2073, 0.2073, 0.1572], ["O", "8i", 0.2222, 0.2222, 0.4085]], "relaxed_in": "r²SCAN", "starting_structure": "a calculated one from the Materials Project"}, "ground_state": {"method": "r²SCAN", "program": "dft", "energy_above_hull_meV_per_atom": 22, "magnetic_order": "none"}, "notes_on_the_results": {"notes": ["In the vibration at 307 cm⁻¹, with the largest move of an atom taken as 0.1 Å, the first-order changes of length include −0.06 to +0.08 Å for Zr–O (2.05 to 2.44 Å long, and changing most at 2.20).", "Polar modes are given at their transverse frequencies, with only the Raman area that is scattered within about 15 cm⁻¹ of those. Their longitudinal and oblique waves scatter at other frequencies, up to 799 cm⁻¹, and are left out of the lines, the total and the shares.", "Its harmonic spectrum, by frozen waves, has a mode of 18i cm⁻¹ at q = (1/3, 0, 0), so the crystal may distort at 0 K, and all of this is for the undistorted structure."]}, "run_times": {"this_property": ["r²SCAN DFPT Γ-point phonons, permittivity and Born charges with their ground state (12 atoms, 75 k-points, further k-points of its own for the field's response): 16 s on 16 vCPUs (Intel Xeon).", "r²SCAN DFPT Raman tensors and χ⁽²⁾ with their ground state (12 atoms, 3×3×3 k-mesh, 4×4×4 k-mesh for the density and further k-points of its own for the field's response): 55 s on 16 vCPUs (Intel Xeon).", "Together these used 19 vCPU-minutes."]}}